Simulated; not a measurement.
{"formula": "HfOS", "space_group": "P2_13", "property": "point defect", "of": {"defect": "S vacancy"}, "method": {"name": "r²SCAN supercell at one k-point, searched from several starting structures in PBEsol, corrected for its size, and set against HSE06's band edges", "program": "VASP 6.6.1, with our DFT code for the band edges and the permittivity, and pydefect 0.10.1 for the correction", "known_error": "Seven anion vacancies' levels were 0.6 eV from measured ones on average; formation energies were 0.5 eV off for Schottky and Frenkel pairs, nearly all in halides, and a like calculation of neutral oxygen vacancies was 0.8 eV off."}, "notes": ["Charges from +2 to 0 were calculated, in a supercell of 48 atoms whose images lie 9.8 Å apart. There, at one mean-value k-point, away from Γ, VASP relaxed six defect structures with PBEsol, and then, with r²SCAN, the best at each charge that the defect held. A relaxation stops, often at its first step in the second functional, once it is predicted to gain under 4 meV more in the first or 8 meV in the second, and that gain is counted. One that runs out of steps may have up to 50 meV left. The size correction (after Kumagai and Oba) uses a static permittivity of 15.4.", "The remaining notes are on the crystal's structure and ground state.", "The gap in r²SCAN is typically 20 to 30% too narrow, by our tests.", "With spin–orbit coupling a gap in r²SCAN is usually too narrow, so it needn't be nearer the real one than the gap without."], "caution": "Some of these results are doubtful; see the notes after them.", "structure": {"cell": {"a": 5.681}, "sites": [["Hf", "4a", 0.32, 0.32, 0.32], ["O", "4a", 0.9048, 0.9048, 0.9048], ["S", "4a", 0.5812, 0.5812, 0.5812]], "relaxed_in": "r²SCAN", "starting_structure": "a calculated one from the Materials Project"}, "values": {"host_band_gap_eV": 4.01, "stable_charges": [2, 1, 0], "further_charges_may_be_stable": true, "transition_levels": [{"charges": "+2/+1", "above_valence_band_eV": 2.27, "below_conduction_band_eV": 1.74}, {"charges": "+1/0", "above_valence_band_eV": 2.68, "below_conduction_band_eV": 1.33}], "formation_energy_with_fermi_level_at_valence_band_top_eV": {"+2": -2.7, "+1": -0.43, "0": 2.25}, "formation_energy_with_fermi_level_in_mid_gap_eV": 1.31, "growth_for_these_energies": {"favours_the_defect": "most", "chemical_potentials_from_elements_at_0_K_eV": {"S": -2.04}, "in_equilibrium_with": ["solid HfO₂ from the Materials Project", "solid Hf₅S₈ (structure by analogy)"]}, "opposite_growth": {"chemical_potentials_from_elements_at_0_K_eV": {"S": -0.05}, "in_equilibrium_with": ["solid HfO₂ from the Materials Project", "solid HfS₃ from the Materials Project"], "adds_to_formation_energy_eV": 1.99}, "unpaired_electrons": {"+2": 0, "+1": 1, "0": 0}, "capture_of_a_carrier": {"charge_before": 1, "captures": "hole", "zero_phonon_line_eV": 2.27, "relaxation_energy_eV": 0.83, "mean_phonon_energy_meV": 39, "huang_rhys_factor": 21.0, "classical_barrier_to_nonradiative_capture_eV": 0.63, "emission_peak_if_radiative_eV": 1.44, "emission_width_at_300_K_eV": 0.53}}, "ground_state": {"method": "r²SCAN", "program": "our DFT code", "energy_above_hull_meV_per_atom": 0, "magnetic_order": "none"}, "notes_on_the_results": {"notes": ["Aligned by the mean electrostatic potential, HSE06's valence-band top lies 0.40 eV below r²SCAN's, and its conduction-band bottom 0.33 eV above r²SCAN's, whose gap is 3.28 eV with the supercell's settings. These values leave out spin–orbit coupling, which narrows the ground state's gap by 0.11 eV. Unless it is said below, a deep level stays put while those edges move, so its depth changes by that edge's shift.", "At a charge of +2, its 4 nearest Hf (at first 2.57 to 2.71 Å away) move about 0.2 Å outwards, and its 6 nearest O (at first 2.94 to 3.09 Å away) move about 0.15 Å inwards. At a charge of +1, with one unpaired electron and 36% of the atoms' spin on one Hf, its 4 nearest Hf (at first 2.57 to 2.71 Å away) move about 0.1 Å outwards, and its 6 nearest O (at first 2.94 to 3.09 Å away) move about 0.1 Å inwards. At a charge of 0, its 4 nearest Hf (at first 2.57 to 2.71 Å away) move by under 0.05 Å on average, and its 6 nearest O (at first 2.94 to 3.09 Å away) move about 0.05 Å inwards.", "At a charge of +1 the defect can capture a hole from the valence-band top, which frees 2.27 eV. The atoms then move, by 3.9 amu^½ Å in mass-weighted distance, and give 0.83 eV to phonons, so the emission peaks at 1.44 eV. Of that relaxation, 0.20 eV is the correction for the cell's size, mostly for the ions' polarisation beyond it. The motion and its forces are only those within the cell. By the forces that set off that motion, the phonons' mean energy is 39 meV, and so the Huang–Rhys factor is 21. That makes the band 0.43 eV wide at half its height in the cold, and 0.53 eV at 300 K. The two states' parabolas cross 0.63 eV up, which is the classical barrier to capture without light. Any error in HSE06's gap passes into these energies. Stiff modes rule the phonons' mean energy, so the Huang–Rhys factor is a lower bound. In our tests in GaN, this method's emission peaks were 0.15 to 0.9 eV too low.", "No run was made at a negative charge, since the search stops where PBEsol shows no level of the defect's own for more electrons, so such a state isn't ruled out.", "O₂ is taken as no richer than at 1000 K and 1 bar, and all else is at 0 K. With the Fermi level less than 1.35 eV above the valence-band top its energy is below zero, so it would form until it had pushed the Fermi level back.", "HSE06 often makes so wide a gap too narrow, by a few tenths of an eV or, in the widest, by over 2 eV, so levels may lie further from one edge or both than is given, and one just inside the true gap may be missed. The edges' error also passes into the formation energies of charged states, and of those with a shallow or localised carrier.", "The remaining notes are on the crystal's structure and ground state.", "Learned potentials relaxed some other structures of this formula and put them higher, and DFT didn't calculate them, so one may still be lower."]}, "run_times": {"this_property": ["Our DFT code, r²SCAN single point (12 atoms, 54 k-points): 14 s on 4 vCPUs (Intel Xeon).", "Our DFT code, HSE06 single point with band energies (12 atoms, 32 k-points, bands at 2 k-points): 25 s on 16 vCPUs (AMD EPYC).", "Our DFT code, r²SCAN single point with band energies (12 atoms, 5×5×5 k-mesh, bands at 4 k-points): 9 s on 4 vCPUs (AMD EPYC).", "Our DFT code, r²SCAN DFPT Γ-point phonons, permittivity and Born charges with their ground state (12 atoms, 54 k-points, further k-points of its own for the field's response): 19 s on 16 vCPUs (AMD EPYC).", "pydefect, finite-size charge corrections, 8 runs: 2 to 3 s each on 4 vCPUs, summing to 20 s.", "Its runs, timed or not, include those on the perfect crystal, and any on an element, but not those behind its hull of competing phases."]}}